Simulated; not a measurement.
{"formula": "Ca5Sn", "space_group": "Cmmm", "property": "orbital make-up of the electronic states", "method": {"name": "r²SCAN, with Löwdin's projections of the states", "program": "our DFT code", "known_error": "In our tests on 61 crystals, our DFT code and VASP agreed within 0.05 eV on a centre and 1 point on a share nine times in ten, but another choice of orbitals often changes a share by 10 to 60% of itself, and typically moves a centre by 0.1 eV, or by 0.3 for an early metal's d and 0.7 for a metal's p."}, "notes": ["Our DFT code projects the states on free atoms' orbitals, made orthogonal by Löwdin's method, and our own script averages over energy, so counts and shares are approximate.", "A shell's centre is the mean energy of the middle 80% of its filled states, over all its element's atoms, and its marks are the means around their 10% and 90% points. Its count includes its share of the bonds, so a formally empty shell has one too.", "Energies are from the Fermi level, and states are counted down to −17 eV. A shell may have gaps between its marks, so its centre is a mean and needn't be a level. Weight in a distant band can pull a mark far out, and the centre too.", "Densities of states are of both spins, and are converged to about 5%, except beside narrow peaks and in dips. Those at the Fermi level are averaged over about 0.1 eV, so beside a steep edge they take in its tail.", "The rest of the states lies in shells that aren't named, such as most elements' outer s, or in no orbital, as between the atoms. Most metals' empty p shells aren't projected on, so their neighbours' counts and shares take in part of that weight.", "The empty d shell of Ca is projected on for the shares, and not for the counts.", "The d shell of Ca is wide enough to take in part of the neighbours' states, so its weight at the Fermi level can be too high.", "These states are calculated without spin–orbit coupling, which would split Sn 5p."], "values": {"filled_shells": {"Sn 5s": {"electrons_per_atom": 1.8, "centre_eV": -7.0, "lower_mark_eV": -7.3, "upper_mark_eV": -4.4}, "Sn 5p": {"electrons_per_atom": 4.5, "centre_eV": -1.64, "lower_mark_eV": -2.9, "upper_mark_eV": -0.6}}, "states_at_the_fermi_level_per_eV_per_atom": 0.59, "mean_states_per_eV_per_atom_in_ranges_from_the_fermi_level": {"−1.5 to 0 eV": 0.72, "−0.3 to 0 eV": 0.71, "0 to 0.3 eV": 0.45, "0 to 1.5 eV": 1.06}, "shares_at_the_fermi_level_percent": {"Ca 3d": 68, "Sn 5p": 5, "the rest": 27}, "states_at_the_fermi_level_per_eV_per_atom_of_its_element": {"Ca 3d": 0.48, "Sn 5s": 0.01, "Sn 5p": 0.19}}, "structure": {"cell": {"a": 5.009, "b": 15.888, "c": 5.262}, "sites": [["Ca", "2a", 0, 0, 0], ["Ca", "4i", 0, 0.3389, 0], ["Ca", "4j", 0, 0.1482, 0.5], ["Sn", "2c", 0.5, 0, 0.5]], "relaxed_in": "r²SCAN", "starting_structure": "a calculated one from the Alexandria database"}, "ground_state": {"method": "r²SCAN", "program": "our DFT code", "energy_above_hull_meV_per_atom": 87, "magnetic_order": "none"}, "notes_on_the_results": {"notes": ["Within 1.5 eV of the Fermi level the density of states, per eV and atom and averaged over about 0.1 eV, is highest (2.13) at +1.20 eV. Within 1.5 eV of the Fermi level it is lowest (0.40) at +0.15 eV."]}, "run_times": {"this_property": ["Our DFT code, r²SCAN single point with density of states, 2 runs (6 atoms, 448 k-points, 2,548-point k-mesh for the density of states): 37 to 52 s each on 16 vCPUs (Intel Xeon).", "Of these, the runs added for the analysis of the shells (methods run: r²SCAN) used 9.9 vCPU-minutes.", "Of these, the runs added for the analysis of the Fermi level (methods run: r²SCAN) used 14 vCPU-minutes.", "A calculation may also rest on runs that weren't added for it."]}}